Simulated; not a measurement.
{"formula": "Mg14ZrSn", "space_group": "P-6m2", "property": "Bader charges", "method": {"name": "r²SCAN, with Bader's analysis of the density", "program": "our DFT code", "known_error": "In our tests on over 100 crystals, our DFT code's and VASP's mean charges of an element differed by 0.01 e in the median, and by about 0.3 e at most, in perchlorates, where our DFT code's match a calculation with all the electrons."}, "notes": ["Sites are numbered by element in the order of the structure's list, and are given only where an element's atoms differ by 0.05 e or more.", "A Bader charge is not an oxidation state: in a salt it's usually smaller, and in an alloy it also counts how the atoms share the space.", "Our own script averages the atoms' charges, and gives any maximum of the density on a bond between two like atoms of a non-metal or metalloid to those atoms.", "Electrons between the atoms, as in an electride, count as an atom's unless the density has a maximum there.", "The values leave out spin–orbit coupling."], "caution": "The crystal's structure or ground state is in some doubt; see the notes after the results.", "structure": {"cell": {"a": 6.36, "c": 10.252}, "sites": [["Mg", "2g", 0, 0, 0.2404], ["Mg", "3j", 0.8291, 0.1709, 0], ["Mg", "3k", 0.8353, 0.1647, 0.5], ["Mg", "6n", 0.4959, 0.5041, 0.2493], ["Zr", "1c", "1/3", "2/3", 0], ["Sn", "1d", "1/3", "2/3", 0.5]], "relaxed_in": "r²SCAN", "starting_structure": "a calculated one from the Alexandria database"}, "values": {"mean_charges_e": {"Mg": 0.62, "Zr": -5.31, "Sn": -3.03}, "charges_of_unlike_sites_e": {"Mg1": 0.14, "Mg2": 0.87, "Mg3": 0.39, "Mg4": 0.77}, "mean_basin_volumes_Å3": {"Mg": 16.2, "Zr": 75.8, "Sn": 53.5}, "electrons_outside_the_atoms_per_formula_unit": 0.3}, "ground_state": {"method": "r²SCAN", "program": "our DFT code", "energy_above_hull_meV_per_atom": 70, "magnetic_order": "none"}, "notes_on_the_results": {"notes": ["The density has maxima away from the nuclei, whose 0.30 electrons per formula unit belong to no atom.", "The remaining notes are on the crystal's structure and ground state.", "Another structure of this formula, one from the Materials Project in space group Amm2, lies 14 meV per atom below the crystal."]}, "run_times": {"this_property": ["Our DFT code, r²SCAN single point with Bader charges (16 atoms, 847 k-points): 51 s on 16 vCPUs (Intel Xeon)."]}}